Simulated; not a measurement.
{"formula": "Fe2Co2Ni5", "space_group": "C2/m", "property": "magnetic ground state among collinear orders", "method": {"name": "r²SCAN", "program": "dft", "known_error": "On metals of V to Ni other than oxides and halides in our tests, it told rightly whether a magnet has a net moment or is an antiferromagnet in 82 of 96, made strong magnets' net moments 14% too large on average, and gave moments to 13 of 22 that have no magnetic order. Its competing phases and elements may have used any of our builds. Put on one zero, their energies agreed within 0.13 meV per atom in nine of ten, but about one magnetic run in fifty ended in another state."}, "notes": ["The moments are spins alone, and a site's is that within a sphere whose radius is about 0.4 of its atom's shortest bond.", "A label such as Ni1 counts that element's sites, in the structure's order.", "Moments that are too large can reverse the polarisation's sign, as they do in iron.", "r²SCAN puts the magnetic metals Cr, Fe and Co too low in energy beside many of their compounds, so one that has been made can seem unstable, most of all where that element is among its competing phases.", "In our tests r²SCAN made most magnetic metals' net moments too large, a few by over half. A weak moment can be several times too large, and even a large one may not be real."], "caution": "Some of these results are doubtful; see the notes after them.", "structure": {"cell": {"a": 10.535, "b": 3.466, "c": 5.682, "beta": 109.09}, "sites": [["Fe", "4i", 0.4403, 0, 0.6695], ["Co", "4i", 0.224, 0, 0.3236], ["Ni", "2a", 0, 0, 0], ["Ni", "4i", 0.1106, 0, 0.6691], ["Ni", "4i", 0.3326, 0, 0.9985]], "relaxed_in": "r²SCAN", "starting_structure": "a calculated one from the Alexandria database"}, "values": {"magnetic_order": "ferromagnetic", "kind_of_order_is_decided_in_this_method": true, "net_moment_μB_per_formula_unit": 13.11, "magnetisation_T": 1.56, "site_moments_μB": {"Fe": 3.05, "Co": 1.94, "Ni1": 0.79, "Ni2": 0.8, "Ni3": 0.76}, "spin_polarisation_at_fermi_level_percent": -65, "list_of_orders": [{"order": "parallel spins", "energy_meV_per_magnetic_atom": 0}, {"order": "spins opposed in none of the Co–Fe pairs at 2.46 Å, none at 2.47 Å, none of the Fe–Fe pairs at 2.62 Å and all at 3.55 Å", "energy_meV_per_magnetic_atom": 70}, {"order": "spins opposed in none of the Co–Fe pairs at 2.46 Å, none at 2.47 Å, all of the Fe–Fe pairs at 2.62 Å and none at 3.55 Å", "energy_meV_per_magnetic_atom": 75}, {"order": "spins opposed in all of the Co–Fe pairs at 2.46 Å, none at 2.47 Å, none of the Fe–Fe pairs at 2.62 Å and none at 3.55 Å", "energy_meV_per_magnetic_atom": 134}, {"order": "Co opposed to Fe (spins opposed in all of the Co–Fe pairs at 2.46 Å, all at 2.47 Å, none of the Fe–Fe pairs at 2.62 Å and none at 3.55 Å) (1.5 μB on Co)", "energy_meV_per_magnetic_atom": 162}]}, "ground_state": {"method": "r²SCAN", "program": "dft", "energy_above_hull_meV_per_atom": 67}, "notes_on_the_results": {"notes": ["By their coarse meshes of k-points, the list's energies can be several meV off.", "The polarisation is averaged over about 0.1 eV, and is negative since it favours the minority spin.", "This is the lowest state found from 27 collinear starts. The list's distances and energies, per Fe or Co or Ni atom, are from rougher runs with fewer k-points, on the structure relaxed from parallel spins. With the two compared states relaxed and with the full k-points, the best other state lies 65 meV per Fe or Co or Ni atom higher. The list leaves out further states, from +91 up."]}}